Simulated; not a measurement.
{"formula": "RaScF5", "space_group": "Cmcm", "property": "relaxed structure and formation energy", "method": {"name": "r²SCAN", "program": "dft", "known_error": "On oxides and halides in our tests, it missed measured formation enthalpies by 0.07 eV per atom and volumes by 1% on average."}, "notes": ["The values with spin–orbit coupling rest on a further run, with no atom moved. All the others leave it out.", "The hull is built from a list of measured and predicted phases of these elements, in the same method. Most of those were relaxed by a learned potential and then loosely by DFT, which in a few left the potential's cell as it was.", "In our tests the cohesive energies of 22 transition metals missed by 0.4 eV per atom on average, and a compound carries its elements' errors in proportion.", "A label such as F1 counts that element's sites, in the structure's order.", "The formation energy is relative to bcc Ra, hcp Sc (ferromagnetic in r²SCAN, unlike the real metal; the moments lower that metal by about 40 meV per Sc atom) and F₂ molecules.", "Nearly all the compounds of Ra from which the hull is built are copies of like elements' compounds, so a missing competing phase is likelier than usual.", "Radium has no stable isotope, so this crystal is radioactive.", "The gap of a halide in r²SCAN is typically 25 to 35% too narrow, by our tests."], "values": {"formation_energy_eV_per_atom": -4.189, "energy_above_hull_meV_per_atom": 7, "cohesive_energy_eV_per_atom": 5.6, "band_gap_eV": 5.98, "gap_is_direct": true, "least_direct_gap_eV": 5.98, "density_g_per_cm3": 6.07, "volume_Å3_per_atom": 14.3, "magnetic_order": "none", "formation_energy_with_spin_orbit_eV_per_atom": -4.187, "band_gap_with_spin_orbit_eV": 5.91, "least_direct_gap_with_spin_orbit_eV": 5.91, "dimensions_of_bonding": 3, "is_polar": false, "nearest_neighbours_Å": {"Sc–F": 1.99, "Ra–F": 2.78}, "neighbours": {"Ra": "12 F at 2.78 to 2.97 Å", "Sc": "8 F (2 at 1.99, 4 at 2.10 and 2 at 2.61 Å)", "F1": "2 Sc at 2.61 Å and 2 Ra at 2.78 Å", "F2": "2 Sc at 2.10 Å (113° apart) and 2 Ra at 2.97 Å", "F3": "1 Sc at 1.99 Å and 3 Ra (2 at 2.84 and 1 at 2.88 Å)"}, "shortest_distances_of_other_pairs_Å": {"Sc–Sc": 3.5, "Ra–Sc": 3.89}, "lowest_mixture_of_other_formulas": [{"formula": "RaSc2F8", "space_group": "C2", "share_of_atoms": 0.786, "formation_energy_eV_per_atom": -4.229, "structure_is_by_analogy": true}, {"formula": "RaF2", "space_group": "Fm-3m", "share_of_atoms": 0.214, "formation_energy_eV_per_atom": -4.072}], "energy_above_that_mixture_meV_per_atom": 7}, "structure": {"cell": {"a": 4.907, "b": 14.764, "c": 5.527}, "sites": [["Ra", "4c", 0, 0.1557, 0.25], ["Sc", "4c", 0, 0.4272, 0.25], ["F", "4c", 0, 0.8669, 0.25], ["F", "8e", 0.2621, 0, 0], ["F", "8f", 0, 0.328, 0.0055]], "relaxed_in": "r²SCAN", "before_relaxation": {"source": "a guess, made by putting other elements into another crystal's structure, with its cell estimated from like compounds, by learned potentials and a fit to DFT's volumes", "space_group": "C2/c", "cell": {"a": 4.964, "b": 14.788, "c": 5.562, "beta": 90.32}, "sites": [["Ra", "4e", 0, 0.154, 0.25], ["Sc", "4e", 0, 0.4283, 0.25], ["F", "4e", 0, 0.865, 0.25], ["F", "8f", 0.0003, 0.328, 0.4942], ["F", "8f", 0.2375, 0.4972, 0.5057]]}}, "notes_on_the_results": {"notes": ["DFT reaches this structure both by itself and after a learned potential has taken the relaxation's first steps. No distortion of lower symmetry was looked for, except any that an order of spins or orbitals brings, so the crystal may be unstable against one.", "The crystal's relaxation began in space group C2/c with 14 atoms in the primitive cell, and ended within 0.03 Å of the higher symmetry of space group Cmcm.", "Through its 12 F, Ra shares faces with 4 Sc, edges with 8 Ra and 3 Sc, and corners with 2 Ra. Through its 8 F, Sc shares faces with 4 Ra, edges with 3 Ra and 2 Sc, and corners with 2 Sc.", "No other structure of this formula was found to lie lower.", "No moments survive from a start with parallel spins.", "The band gap is direct, at Γ. The conduction bands are as low at the zone-boundary point k = (0, 1, 0), to within 0.01 eV. Here k is in the reciprocal axes of the conventional cell."]}, "run_times": {"relaxation_and_ground_state": ["The learned potential PET-MAD, first guess at the structure, which DFT may not use (14 atoms): 12 s on 4 vCPUs (AMD EPYC).", "r²SCAN single point, 3 runs (14 atoms): from 14 s (36 k-points) to 85 s (48 k-points, spin-polarised) on 4 vCPUs (Intel Xeon), summing to 2.9 min.", "r²SCAN relaxation, 2 runs (14 atoms): 24 s (192 k-points, 2 steps) and 1.9 min (48 k-points, 20 steps) on 16 vCPUs (Intel Xeon).", "r²SCAN relaxation (14 atoms, 36 k-points, 6 steps): 83 s on 4 vCPUs (Intel Xeon).", "r²SCAN single point with band energies (14 atoms, 48 k-points, bands at 96 k-points): 6 s on 16 vCPUs (AMD EPYC).", "r²SCAN single point with band energies (14 atoms, 48 k-points, bands at 10 k-points): 27 s on 4 vCPUs (Intel Xeon).", "r²SCAN+SOC single point with band energies (14 atoms, 36 k-points, bands at 10 k-points): 16 s on 16 vCPUs (AMD EPYC).", "Together these used 62 vCPU-minutes."]}}